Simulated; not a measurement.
{"formula": "NbNi3", "space_group": "Pmmn", "property": "relaxed structure and ground state", "method": {"name": "r²SCAN", "program": "VASP 6.6.1", "in_general": "The crystal is relaxed with density functional theory in VASP, a plane-wave PAW code, using r²SCAN, a meta-GGA functional, with spin. DFT starts from a learned potential's guess (PET-MAD or PET-OMat) where that lies near the starting structure, and from the starting structure too where the guess goes far. A few collinear magnetic orders are tried wherever a moment survives, and the relaxation keeps the starting symmetry unless such an order lowers it. All this is at 0 K, for perfectly ordered crystals, without zero-point energy, spin–orbit coupling, a Hubbard U or long-range dispersion forces. VASP gives the energies, forces and stresses, and our own optimiser moves the atoms and the cell, with the stress corrected for the finite cutoff."}, "structure": {"origin_choice": 2, "cell": {"a": 4.213, "b": 5.062, "c": 4.511}, "sites": [["Nb", "2a", 0.25, 0.25, 0.1505], ["Ni", "2b", 0.25, 0.75, 0.1836], ["Ni", "4e", 0.25, 0.001, 0.6582]], "relaxed_in": "r²SCAN", "starting_structure": "a measured one from the Crystallography Open Database", "before_relaxation": {"space_group": "Pmmn", "origin_choice": 2, "cell": {"a": 4.25, "b": 5.11, "c": 4.54}, "sites": [["Nb", "2a", 0.25, 0.25, 0.167], ["Ni", "2b", 0.25, 0.75, 0.167], ["Ni", "4e", 0.25, 0, 0.667]]}}, "values": {"volume_Å3_per_atom": 12.03, "density_g_per_cm3": 9.29, "formation_energy_eV_per_atom": -0.281, "cohesive_energy_eV_per_atom": 5.36, "band_gap_eV": 0.0, "magnetic_order": "none"}, "measured": ["Measured at an unlisted temperature: a = 4.250 Å, b = 5.110 Å and c = 4.540 Å (Zhurnal Neorganicheskoi Khimii 3, 1626, 1958; COD 1522733). The relaxed volume is 2.4% smaller. In the measured cell, the relaxed fractional coordinates put every atom within 0.08 Å of its measured place."], "notes_on_the_results": {"notes": ["Relaxed NbNi₃: space group Pmmn, 8 atoms in the primitive cell, 12.03 Å³ per atom, 9.29 g/cm³", "Neighbours: Nb has 12 Ni at 2.54 to 2.61 Å [anticuboctahedron]. Ni1 has 8 Ni (2 at 2.49, 4 at 2.56 and 2 at 2.69 Å) and 4 Nb (2 at 2.54 and 2 at 2.59 Å) [anticuboctahedron]. Ni2 has 8 Ni at 2.49 to 2.69 Å and 4 Nb (1 at 2.55 and 3 at 2.61 Å) [anticuboctahedron]. The shortest Nb–Nb distance is 3.56 Å.", "Formation energy: −0.281 eV per atom, from bcc Nb (space group Im-3m) and ferromagnetic fcc Ni (space group Fm-3m).", "Cohesive energy: 5.36 eV per atom, from free atoms. The elements' own are Nb 6.40, Ni 4.63. These all leave out spin–orbit coupling, which usually lowers a free atom's energy more than a bound one's, and so would probably lower the crystal's cohesive energy by up to about 0.09 eV per atom.", "Magnetism: no moments. No lower state came from starting with parallel or opposed spins.", "Band gap (r²SCAN): none, so it is a metal. The density of states at the Fermi level, averaged over about 0.1 eV, is 0.63 per eV per atom."]}, "run_times": {"this_calculation": ["VASP, r²SCAN single point, 8 runs (8 atoms, light settings): from 2.2 min (48 k-points, spin-polarised) to 7.7 min (240 k-points, spin-polarised) on 4 vCPUs (AMD EPYC), summing to 43 min.", "VASP, r²SCAN single point, 4 runs: from 3.1 min (8 atoms, 490 k-points) to 7.2 min (16 atoms, 120 k-points, spin-polarised, light settings) on 16 vCPUs (AMD EPYC), summing to 21 min.", "The learned potential PET-OMat, finite-difference Hessian to precondition DFT's relaxation, 2 runs (8 atoms): 8 to 9 s each on 4 vCPUs (Intel Xeon).", "VASP, r²SCAN relaxation, 2 runs (8 atoms, 2 steps): 3.4 min (200 k-points) and 4.5 min (490 k-points) on 16 vCPUs (AMD EPYC).", "VASP, r²SCAN single point with band energies (8 atoms, 490 k-points, bands at 220 k-points): 6.2 min on 16 vCPUs (AMD EPYC).", "Together these used 12 vCPU-hours."]}}